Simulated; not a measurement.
{"formula": "Sr2Ti7O16", "space_group": "R-3", "property": "vacancy", "of": {"defect": "Sr vacancy", "charge": 0}, "method": {"name": "r²SCAN supercell, relaxed in a fixed cell", "program": "dft", "known_error": "In 25 pure metals the vacancy's energy was 0.3 eV from the measured one on average and up to 1.1 eV off, and five vacancies other than O's in compounds with a gap were 0.2 to 1.1 eV too low; no alloy or metallic compound was checked, and of magnetic compounds only two oxides, whose O vacancies were 0.3 and 0.9 eV too high."}, "notes": ["It is in a supercell of 100 atoms that repeats every 10.9 Å.", "In the compound the chemical potential of Sr is at most its element's, and wherever it is lower, the vacancy costs less by as much.", "Only the neutral defect was calculated, though in a crystal with a gap a charged one may cost less.", "The remaining notes are on the crystal's structure and ground state.", "The gap in r²SCAN is typically 20 to 30% too narrow, by our tests."], "caution": "Some of these results are doubtful; see the notes after them.", "structure": {"cell": {"a": 6.094, "c": 25.025}, "sites": [["Sr", "6c", 0, 0, 0.3333], ["Ti", "3a", 0, 0, 0], ["Ti", "18f", 0.0007, 0.3731, 0.8831], ["O", "6c", 0, 0, 0.2323], ["O", "6c", 0, 0, 0.4322], ["O", "18f", 0.0059, 0.2699, 0.9551], ["O", "18f", 0.0171, 0.2837, 0.1373]], "relaxed_in": "r²SCAN", "starting_structure": "a guess, made by putting other elements into a known structure and scaling its cell"}, "values": {"formation_energy_with_its_atom_put_in_its_element_eV": 7.08, "element_as": "fcc Sr (space group Fm-3m, ferromagnetic in r²SCAN, unlike the real metal; the moments lower that metal by about 8 meV per Sr atom)", "change_of_net_moment_muB": 0.0}, "ground_state": {"method": "r²SCAN", "program": "dft", "energy_above_hull_meV_per_atom": 69, "magnetic_order": "none"}, "notes_on_the_results": {"notes": ["With no atom moved, it would take 10.29 eV in a run without spin, and perhaps far less with spin.", "Relaxing moves the nearest atoms: 8 O by between 0.75 Å inwards and 0.27 Å outwards. That counts only the distance from the site, and the whole move is up to 1.71 Å. The distances that shorten by 0.4 Å or more, to under 3.6 Å, are 1 O–Sr from 4.30 to 2.51 Å, 1 O–O from 2.65 to 1.45 Å, 1 O–Ti from 4.30 to 3.17 Å, 1 O–Ti from 3.73 to 3.32 Å, 1 O–Ti from 4.10 to 3.59 Å, 1 O–O from 3.52 to 2.78 Å and 8 more, which may include new bonds.", "The crystal's gap in r²SCAN is 2.97 eV, and the vacancy leaves 2.0 electrons in it, about 0.4 eV above the valence band.", "A learned potential (PET-OMat) gave DFT its first guess. It also pushed the atoms around this vacancy to look for other minima, and the lowest that it reached in that way led DFT to the form that counts. Such a search can miss a still lower one. Four further starting structures for DFT had a new bond between two of the vacancy's anions. Those gave no clearly lower form. Also relaxed: the same site from a starting structure with bonded anions, 1.93 eV higher (its largest move is O's 1.43 Å, its shortest new contact is O–O at 1.46 Å and its highest filled level lies about 0.3 eV above the valence band); the same site from a starting structure with bonded anions, 2.01 eV higher (its largest move is O's 1.17 Å and its shortest new contact is O–O at 1.44 Å); the same site from its first guess, 2.47 eV higher (its largest move is Sr's 0.16 Å); the same site from a starting structure with bonded anions, 2.63 eV higher."]}, "run_times": {"this_property": ["The learned potential PET-OMat, relaxations of a supercell with a vacancy (99 atoms, 1 defect position): 44 s on 16 vCPUs (Intel Xeon).", "r²SCAN relaxation in a fixed cell, 8 runs (9 k-points): from 35 s (99 atoms, 5 steps) to 5.3 min (99 atoms, 20 steps) on 16 vCPUs (Intel Xeon), summing to 23 min.", "r²SCAN single point, 14 runs (99 atoms): from 33 s (9 k-points) to 2.1 min (9 k-points, spin-polarised) on 16 vCPUs, summing to 20 min.", "r²SCAN single point, 2 runs (25 atoms): 15 s (36 k-points) and 29 s (108 k-points) on 4 vCPUs (Intel Xeon).", "Together these used 12 vCPU-hours.", "Its runs, timed or not, include those on the perfect crystal, but not any shared ones behind its element's energy."]}}